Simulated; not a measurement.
{"formula": "La4Bi2O9", "space_group": "P1", "property": "orbital make-up of the electronic states", "method": {"name": "r²SCAN, with Löwdin's projections of the states", "program": "our DFT code", "known_error": "In our tests on 61 crystals, our DFT code and VASP agreed within 0.05 eV on a centre and 1 point on a share nine times in ten, but another choice of orbitals often changes a share by 10 to 60% of itself, and typically moves a centre by 0.1 eV, or by 0.3 for an early metal's d and 0.7 for a metal's p."}, "notes": ["Our DFT code projects the states on free atoms' orbitals, made orthogonal by Löwdin's method, and our own script averages over energy, so counts and shares are approximate.", "A shell's centre is the mean energy of the middle 80% of its filled states, over all its element's atoms, and its marks are the means around their 10% and 90% points. Its count includes its share of the bonds, so a formally empty shell has one too.", "What a shell has below the lowest energy that is counted, as in the 2s bands of N, O and F, is left out, so its count can be short.", "Energies are from the valence-band top, and states are counted down to −12 eV, or −17 for Bi 6s. A shell may have gaps between its marks, so its centre is a mean and needn't be a level. Weight in a distant band can pull a mark far out, and the centre too.", "The shares of the highest filled and the lowest empty state are means over any states that are degenerate with them. Those within 0.3 eV can differ, since a flatter band nearby can outweigh that state.", "The rest of the states lies in shells that aren't named, such as most elements' outer s, or in no orbital, as between the atoms. Most metals' empty p shells aren't projected on, so their neighbours' counts and shares take in part of that weight.", "The d shell of La is wide enough to take in part of the neighbours' states, so its weight in the filled states can be too high.", "The f shell of La is empty in the free atom, so its count is mixed in from other states, and its weight in the filled states depends much on the projection.", "r²SCAN puts the empty f levels of La too low, so their share of the lowest empty states can be too high.", "These states are calculated without spin–orbit coupling, which would split Bi 6p.", "The remaining notes are on the crystal's structure and ground state.", "With spin–orbit coupling a gap in r²SCAN is usually too narrow, so it needn't be nearer the real one than the gap without."], "caution": "The crystal's structure or ground state is in some doubt; see the notes after the results.", "values": {"filled_shells": {"La 5d": {"electrons_per_atom": 1.2, "centre_eV": -2.31, "lower_mark_eV": -3.7, "upper_mark_eV": -1.0}, "La 4f": {"electrons_per_atom": 0.2, "centre_eV": -1.47, "lower_mark_eV": -3.1, "upper_mark_eV": -0.6}, "Bi 6s": {"electrons_per_atom": 1.7, "centre_eV": -8.29, "lower_mark_eV": -9.6, "upper_mark_eV": -1.2}, "Bi 6p": {"electrons_per_atom": 1.5, "centre_eV": -3.21, "lower_mark_eV": -3.8, "upper_mark_eV": -1.2}, "O 2p": {"electrons_per_atom": 4.8, "centre_eV": -1.83, "lower_mark_eV": -3.5, "upper_mark_eV": -0.7}}, "shares_within_0.3_eV_of_the_valence_band_top_percent": {"O 2p": 73, "Bi 6s": 11, "Bi 6p": 5, "La 5d": 4, "La 4f": 2, "the rest": 3}, "shares_within_0.3_eV_of_the_conduction_band_bottom_percent": {"Bi 6p": 36, "La 5d": 19, "O 2p": 16, "La 4f": 6, "Bi 6s": 1, "the rest": 22}, "shares_of_the_highest_filled_state_percent": {"O 2p": 73, "Bi 6s": 12, "Bi 6p": 7, "La 4f": 2, "La 5d": 2, "the rest": 3}, "shares_of_the_lowest_empty_state_percent": {"Bi 6p": 35, "La 5d": 21, "O 2p": 13, "La 4f": 5, "the rest": 25}}, "structure": {"cell": {"a": 5.815, "b": 5.842, "c": 9.325, "alpha": 108.78, "beta": 93.94, "gamma": 92.45}, "sites": [["La", "1a", 0, 0, 0], ["La", "1a", 0.0092, 0.3597, 0.723], ["La", "1a", 0.0465, 0.6783, 0.3611], ["La", "1a", 0.5638, 0.4941, 0.0176], ["Bi", "1a", 0.4609, 0.8434, 0.7441], ["Bi", "1a", 0.6219, 0.0811, 0.3179], ["O", "1a", 0.1668, 0.598, 0.5796], ["O", "1a", 0.2702, 0.1703, 0.8591], ["O", "1a", 0.2928, 0.7077, 0.9003], ["O", "1a", 0.3832, 0.7468, 0.2599], ["O", "1a", 0.7608, 0.6578, 0.844], ["O", "1a", 0.7666, 0.1747, 0.8648], ["O", "1a", 0.8241, 0.8332, 0.1748], ["O", "1a", 0.837, 0.3302, 0.2028], ["O", "1a", 0.8519, 0.0498, 0.4926]], "relaxed_in": "r²SCAN", "starting_structure": "a calculated one from the Materials Project"}, "ground_state": {"method": "r²SCAN", "program": "our DFT code", "energy_above_hull_meV_per_atom": 96, "magnetic_order": "none"}, "notes_on_the_results": {"notes": ["The remaining notes are on the crystal's structure and ground state.", "The crystal's relaxation moved far from the starting structure.", "Without spin–orbit coupling, a wide gap in r²SCAN of an oxide of Bi is typically within about 10% of the measured edge of absorption."]}, "run_times": {"this_property": ["Our DFT code, r²SCAN single point with density of states (15 atoms, 75 k-points, 700-point k-mesh for the density of states): 2.4 min on 16 vCPUs (AMD EPYC)."]}}